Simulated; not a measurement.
{"formula": "BiMnTeO6", "space_group": "P2_1/c", "property": "orbital make-up of the electronic states", "method": {"name": "r²SCAN+U (U = 1.7 eV on Mn), with Löwdin's projections of the states", "program": "our DFT code", "known_error": "In our tests on eleven compounds of Cr to Ni, VASP's U, which acts on other orbitals than our DFT code's, gave the d states 1 to 9 points more of the valence edge, in one made the lowest empty state another band's, and moved the d states' centre up by up to 0.4 eV and the anion's p down by up to 0.6 in the five where those were compared, while another choice of orbitals often changes a share by 10 to 60% of itself."}, "notes": ["Our DFT code projects the states on free atoms' orbitals, made orthogonal by Löwdin's method, and our own script averages over energy, so counts and shares are approximate.", "A shell's centre is the mean energy of the middle 80% of its filled states, over all its element's atoms, and its marks are the means around their 10% and 90% points. Its count includes its share of the bonds, so a formally empty shell has one too.", "What a shell has below the lowest energy that is counted, as in the 2s bands of N, O and F, is left out, so its count can be short.", "Energies are from the valence-band top, and states are counted down to −12 eV, or −17 for Bi 6s and Te 5s. A shell may have gaps between its marks, so its centre is a mean and needn't be a level. Weight in a distant band can pull a mark far out, and the centre too.", "The U lowers the filled states of the shell that it acts on and raises the empty ones, so these figures depend on its size.", "The shares of the highest filled and the lowest empty state are means over any states that are degenerate with them. Those within 0.3 eV can differ, since a flatter band nearby can outweigh that state.", "The rest of the states lies in shells that aren't named, such as most elements' outer s, or in no orbital, as between the atoms. Most metals' empty p shells aren't projected on, so their neighbours' counts and shares take in part of that weight.", "These states are calculated without spin–orbit coupling, which would split Bi 6p and Te 5p.", "The remaining notes are on the crystal's structure and ground state.", "In our tests on oxides, the gap in r²SCAN with a U missed measured ones by 0.5 eV on average, and was about as often too wide as too narrow.", "r²SCAN+U can choose the wrong magnetic order, or give one to a crystal that really has none."], "caution": "The crystal's structure or ground state is in some doubt; see the notes after the results.", "values": {"filled_shells": {"Bi 6s": {"electrons_per_atom": 1.8, "centre_eV": -8.67, "lower_mark_eV": -11.2, "upper_mark_eV": -1.4}, "Bi 6p": {"electrons_per_atom": 1.2, "centre_eV": -4.73, "lower_mark_eV": -7.2, "upper_mark_eV": -2.4}, "Mn 3d": {"electrons_per_atom": 4.9, "centre_eV": -3.66, "lower_mark_eV": -5.9, "upper_mark_eV": -1.0}, "Te 5s": {"electrons_per_atom": 0.7, "centre_eV": -10.3, "lower_mark_eV": -11.4, "upper_mark_eV": -8.0}, "Te 5p": {"electrons_per_atom": 1.2, "centre_eV": -6.3, "lower_mark_eV": -7.1, "upper_mark_eV": -4.0}, "O 2p": {"electrons_per_atom": 5.0, "centre_eV": -3.53, "lower_mark_eV": -6.9, "upper_mark_eV": -1.5}}, "shares_within_0.3_eV_of_the_valence_band_top_percent": {"O 2p": 54, "Mn 3d": 37, "Bi 6p": 2, "Bi 6s": 2, "Te 5p": 1, "the rest": 4}, "shares_within_0.3_eV_of_the_conduction_band_bottom_percent": {"Mn 3d": 50, "O 2p": 35, "Bi 6p": 5, "Te 5p": 1, "Te 5s": 1, "Bi 6s": 1, "the rest": 7}, "shares_of_the_highest_filled_state_percent": {"O 2p": 57, "Mn 3d": 34, "Bi 6s": 3, "Bi 6p": 2, "the rest": 4}, "shares_of_the_lowest_empty_state_percent": {"Mn 3d": 50, "O 2p": 30, "Bi 6p": 8, "Te 5s": 2, "Te 5p": 1, "the rest": 9}}, "structure": {"cell": {"a": 5.182, "b": 9.108, "c": 9.972, "beta": 90.09}, "sites": [["Bi", "4e", 0.2408, 0.2392, 0.5003], ["Mn", "4e", 0.2759, 0.585, 0.7454], ["Te", "4e", 0.2358, 0.5838, 0.2659], ["O", "4e", 0.0419, 0.0492, 0.6534], ["O", "4e", 0.0652, 0.0814, 0.1242], ["O", "4e", 0.1295, 0.748, 0.1551], ["O", "4e", 0.3977, 0.7326, 0.3728], ["O", "4e", 0.404, 0.0775, 0.8624], ["O", "4e", 0.4622, 0.0579, 0.3453]], "relaxed_in": "r²SCAN+U (U = 1.7 eV on Mn)", "starting_structure": "a calculated one from the Open Quantum Materials Database"}, "ground_state": {"method": "r²SCAN+U", "program": "our DFT code", "energy_above_hull_meV_per_atom": 0, "magnetic_order": "antiferromagnetic"}, "notes_on_the_results": {"notes": ["The remaining notes are on the crystal's structure and ground state.", "The electrons with a U may settle in several states, and this is the lowest that a search found in this cell."]}, "run_times": {"this_property": ["Our DFT code, r²SCAN+U single point with density of states (36 atoms, 45 k-points, 396-point k-mesh for the density of states, spin-polarised): 13 min on 16 vCPUs (AMD EPYC)."]}}